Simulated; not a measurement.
{"formula": "Y4GaS2", "space_group": "Cmcm", "property": "electric field gradients and quadrupole couplings", "method": {"name": "r²SCAN", "program": "dft", "known_error": "In our tests on 74 crystals, none a known magnet or with a U, 83 quadrupole couplings lay typically 10% from the measured ones, but small ones can be far off, and in four salts with nearly degenerate d orbitals Fe's Mössbauer splittings were mostly 1.6 to 3 times too large."}, "notes": ["The gradients are for atoms at rest. Vzz is the tensor's principal value of largest size. A coupling is the size of eQVzz/h, for the isotope's tabulated quadrupole moment Q (Stone, IAEA, INDC(NDS)-0833, 2021). A site's number counts its element's sites in the structure's order.", "The gradients are those of the magnetic state, whose order, uneven filling of the orbitals or slight distortion can give a site a gradient or an asymmetry that the structure's symmetry forbids. Where it makes a site's atoms differ, the largest is given. An NQR line leaves out the hyperfine field of that order, which would split it."], "caution": "Some of these results are doubtful; see the notes after them.", "structure": {"cell": {"a": 3.901, "b": 12.951, "c": 13.351}, "sites": [["Y", "4a", 0, 0, 0], ["Y", "4c", 0, 0.4388, 0.25], ["Y", "8f", 0, 0.2716, 0.6207], ["Ga", "4c", 0, 0.1087, 0.25], ["S", "8f", 0, 0.3644, 0.0598]], "relaxed_in": "r²SCAN", "starting_structure": "a calculated one from the Alexandria database"}, "values": {"sites": {"Y1": {"Vzz_1e21_V_per_m2": 2.89, "asymmetry": 0.18}, "Y2": {"Vzz_1e21_V_per_m2": -2.31, "asymmetry": 0.16}, "Y3": {"Vzz_1e21_V_per_m2": -3.31, "asymmetry": 0.02}, "Ga": {"Vzz_1e21_V_per_m2": -2.3, "asymmetry": 0.82, "Vzz_axis": "along b", "isotope": "69Ga", "quadrupole_coupling_size_MHz": 9.5, "highest_NQR_line_MHz": 5.26}, "S": {"Vzz_1e21_V_per_m2": -1.0, "asymmetry": 0.66, "isotope": "33S", "quadrupole_coupling_size_MHz": 1.67, "highest_NQR_line_MHz": 0.893}}}, "ground_state": {"method": "r²SCAN", "program": "dft", "energy_above_hull_meV_per_atom": 2, "magnetic_order": "ferromagnetic", "kind_of_order_is_decided_in_this_method": false}, "notes_on_the_results": {"notes": ["By Löwdin's projections, Ga's p orbital along the axis of Vzz holds 0.96 electrons, and the two across it 0.89 each on average. These counts move charge from anions to cations, so they compare only between sites with like neighbours, and to about 0.03 electron. In our tests an imbalance of under 0.2 electron followed the gradient poorly.", "At Y1, Y2, Y3 and S, a coarser mesh of k-points may change the gradient by up to a quarter, or by 0.04 × 10²¹ V/m² where it is small.", "Where the asymmetry is near 1, Vzz's sign and axis say little.", "The remaining notes are on the crystal's structure and ground state.", "DFT often gives a metal weak moments that the real one lacks, so this one's may not be real."]}, "run_times": {"this_property": ["r²SCAN single point with electric field gradients, 2 runs (14 atoms, spin-polarised): 56 s (324 k-points) and 3.1 min (640 k-points) on 16 vCPUs (AMD EPYC).", "r²SCAN single point (14 atoms, 324 k-points, spin-polarised): 58 s on 16 vCPUs (AMD EPYC).", "Together these used 80 vCPU-minutes."]}}